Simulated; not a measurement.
{"formula": "Pd3Au2Zn2", "space_group": "C2/m", "property": "Bader charges", "method": {"name": "r²SCAN, with Bader's analysis of the density", "program": "our DFT code", "known_error": "In our tests on over 100 crystals, our DFT code's and VASP's mean charges of an element differed by 0.01 e in the median, and by about 0.3 e at most, in perchlorates, where our DFT code's match a calculation with all the electrons."}, "notes": ["Sites are numbered by element in the order of the structure's list, and are given only where an element's atoms differ by 0.05 e or more.", "A Bader charge is not an oxidation state: in a salt it's usually smaller, and in an alloy it also counts how the atoms share the space.", "Our own script averages the atoms' charges, and gives any maximum of the density on a bond between two like atoms of a non-metal or metalloid to those atoms.", "Electrons between the atoms, as in an electride, count as an atom's unless the density has a maximum there.", "The values leave out spin–orbit coupling."], "values": {"mean_charges_e": {"Pd": -0.15, "Au": -0.39, "Zn": 0.62}, "charges_of_unlike_sites_e": {"Pd1": -0.21, "Pd2": -0.12}, "mean_basin_volumes_Å3": {"Pd": 15.8, "Au": 18.7, "Zn": 11.2}}, "structure": {"cell": {"a": 8.67, "b": 3.929, "c": 6.441, "beta": 102.64}, "sites": [["Pd", "2a", 0, 0, 0], ["Pd", "4i", 0.137, 0, 0.4296], ["Au", "4i", 0.4077, 0, 0.2622], ["Zn", "4i", 0.3013, 0, 0.8313]], "relaxed_in": "r²SCAN", "starting_structure": "a calculated one from the Alexandria database"}, "ground_state": {"method": "r²SCAN", "program": "our DFT code", "energy_above_hull_meV_per_atom": 63, "magnetic_order": "none"}, "run_times": {"this_property": ["Our DFT code, r²SCAN single point with Bader charges (7 atoms, 810 k-points): 35 s on 4 vCPUs (AMD EPYC)."]}}